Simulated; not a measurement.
{"formula": "HfTi2Fe3", "space_group": "P4/mmm", "property": "magnetic ground state among collinear orders", "method": {"name": "r²SCAN", "program": "our DFT code", "known_error": "On metals of V to Ni other than oxides and halides in our tests, it told rightly whether a magnet has a net moment or is an antiferromagnet in 82 of 96, made strong magnets' net moments 14% too large on average, and gave moments to 13 of 22 that have no magnetic order. Its competing phases and elements may have used any of our builds. Put on one zero, their energies agreed within 0.13 meV per atom in nine of ten, but about one magnetic run in fifty ended in another state."}, "notes": ["The moments are spins alone, and a site's is that within a sphere whose radius is about 0.4 of its atom's shortest bond.", "A label such as Fe1 counts that element's sites, in the structure's order.", "The values with spin–orbit coupling rest on a further run, with no atom moved and the spins started along c. All the others leave it out.", "r²SCAN puts the magnetic metals Cr, Fe and Co too low in energy beside many of their compounds, so one that has been made can seem unstable, most of all where that element is among its competing phases.", "Plain r²SCAN's moments in the antiferromagnetic metals that we tested were about right where the measured ones are large, but 1 to 2 μB too high where those are about 2 μB or less. Plain r²SCAN also gives moments, small or large, to many metals that have no magnetic order."], "caution": "Some of these results are doubtful; see the notes after them.", "values": {"magnetic_order": "antiferromagnetic", "kind_of_order_is_decided_in_this_method": false, "net_moment_μB_per_formula_unit": 0.0, "site_moments_μB": {"Ti": [0.29, -0.29], "Fe1": [1.06, -1.06]}, "with_spin_orbit": {"sizes_of_spin_moments_μB": {"Ti": 0.3, "Fe": {"from": 0.05, "to": 1.07}}}, "without_it_on_the_same_k_points": {"sizes_of_spin_moments_μB": {"Ti": 0.3, "Fe": {"from": 0.05, "to": 1.08}}}, "list_of_orders": [{"order": "the ground state's order (spins opposed in all of the Fe1–Fe1 pairs at 9.01 Å)", "energy_meV_per_magnetic_atom": -2.9}, {"order": "parallel spins on Fe1", "energy_meV_per_magnetic_atom": 0}, {"order": "no moments", "energy_meV_per_magnetic_atom": 6.5}]}, "structure": {"cell": {"a": 3.012, "c": 9.006}, "sites": [["Hf", "1a", 0, 0, 0], ["Ti", "2g", 0, 0, 0.3387], ["Fe", "1d", 0.5, 0.5, 0.5], ["Fe", "2h", 0.5, 0.5, 0.1782]], "relaxed_in": "r²SCAN", "starting_structure": "a calculated one from the Alexandria database"}, "ground_state": {"method": "r²SCAN", "program": "our DFT code", "energy_above_hull_meV_per_atom": 54}, "repeats": [{"of": "relaxation and ground state", "report": ["VASP relaxed HfTi₂Fe₃ again in r²SCAN, from our DFT code's structure but with its own starting spins, with VASP's own PAW files and energies of the elements. Our DFT code's values are in brackets.", "It has space group P4/mmm, with a = 3.001 Å (3.012 Å), c = 9.004 Å (9.006 Å), and no atom shifted by more than 0.005 Å within the cell.", "Formation energy: −0.168 eV per atom (−0.162).", "Volume: 13.52 Å³ per atom (13.62).", "Gap: 0.00 eV (0.00).", "Net moment: 0.00 μB per formula unit (0.00).", "Largest site moment: 0.00 μB (1.06).", "Magnetism: no moments.", "This is the lowest state found from 17 collinear starts (two more did not converge). On the structure relaxed from parallel spins, rougher runs with fewer k-points give the states these energies in meV per magnetic atom: no moments, 0; parallel on Fe1 (0.7 μB on Fe), +9.4; parallel on Fe1 (0.8 μB on Fe), +10.9. With each relaxed and with the full k-points, this state lies 0.6 meV per magnetic atom below the state whose large Fe spins are parallel. The atoms that count as magnetic here are 1/3 of the Fe.", "VASP's own search ended in a state without moments. Started from the ground state's state, it gave no result."], "run_times": {"this_calculation": ["VASP, r²SCAN single point, 21 runs: from 2.6 min (6 atoms, 432 k-points, light settings) to 3.0 h (12 atoms, 200 k-points, spin-polarised, light settings) on 4 vCPUs, summing to 20 h.", "VASP, r²SCAN single point, 4 runs (12 atoms, spin-polarised, light settings): from 75 min (216 k-points) to 1.7 h (200 k-points) on 16 vCPUs, summing to 5.9 h.", "The learned potential PET-OMat, finite-difference Hessian to precondition DFT's relaxation, 8 runs: from 8 s to 14 s (both of those: 6 atoms) on 4 vCPUs, summing to 83 s.", "VASP, r²SCAN relaxation, 7 runs: from 6.3 min (6 atoms, 256 k-points, spin-polarised, 3 steps) to 87 min (6 atoms, 486 k-points, spin-polarised, 3 steps) on 16 vCPUs, summing to 3.6 h.", "VASP, r²SCAN single point, with its SCF unconverged, 4 runs (12 atoms, 196 k-points, spin-polarised, light settings): 2.6 to 4.9 h each on 4 vCPUs, summing to 16 h.", "VASP, check of an input that wasn't run, unfinished, 2 runs: 2 s each on 4 vCPUs.", "VASP, r²SCAN single point with band energies (6 atoms, 486 k-points, bands at 149 k-points): 19 min on 4 vCPUs (AMD EPYC).", "VASP, r²SCAN relaxation, unfinished (12 atoms, 512 k-points, spin-polarised): 6.0 h on 16 vCPUs (AMD EPYC).", "Together these used 394 vCPU-hours."]}}], "notes_on_the_results": {"notes": ["By their coarse meshes of k-points, the list's energies can be several meV off.", "The magnetic order is undecided, since the lowest states are too close to rank with confidence. The values are for one of them. Spins are parallel out to 8.52 Å, and opposed in all of the Fe1–Fe1 pairs at 9.01 Å and in none at 9.04 Å. The spins form alternating (001) layers, 9.0 Å apart.", "This is the lowest state found from 17 collinear starts. The list's distances and energies, per magnetic atom, are from rougher runs with fewer k-points, on the structure relaxed from parallel spins. With the full k-points, and relaxed only where that promised a gain, this state lies 2.6 meV per magnetic atom below the state whose large Fe spins are parallel. Relaxing this order promised next to no gain, so its structure is the one to which the parallel start relaxed. The atoms that count as magnetic here are 1/3 of the Fe."]}}